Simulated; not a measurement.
{"formula": "Ba2V2OSe2F2", "space_group": "I4/mmm", "property": "effective masses", "method": {"name": "r²SCAN without spin–orbit coupling or phonons, as the bare bands' conductivity masses, averaged over each edge's carriers at 300 K", "program": "The DFT code and BoltzTraP2 26.3.1", "known_error": "We have no test on magnets, whose masses depend strongly on the functional."}, "notes": ["A carrier's mass is the harmonic mean over directions.", "The distance to the next band is the least at one k-point, among the states within 0.1 eV of the edge.", "The moments are held in their order, which a real crystal may have lost at 300 K. Another order, even of nearly the same energy, can halve or double a heavy mass.", "Values are capped at 50 mₑ. A heavier mass is only rough, and the interpolation's noise can make it far too light.", "Coordinates of k are in the reciprocal axes of the conventional cell.", "The remaining notes are on the crystal's structure and ground state.", "r²SCAN can choose the wrong magnetic order, or give one to a crystal that really has none."], "caution": "Some of these results are doubtful; see the notes after them.", "structure": {"cell": {"a": 4.222, "c": 19.277}, "sites": [["Ba", "4e", 0, 0, 0.1686], ["V", "4c", 0, 0.5, 0], ["O", "2a", 0, 0, 0], ["Se", "4e", 0, 0, 0.4113], ["F", "4d", 0, 0.5, 0.25]], "relaxed_in": "r²SCAN", "starting_structure": "a calculated one from the Open Quantum Materials Database"}, "values": {"electron_mass_mₑ": 0.5, "electron_masses_by_direction_mₑ": {"in the ab plane": 0.4, "along c": 1.1}, "electron_density_of_states_mass_mₑ": 0.56, "effective_density_of_conduction_states_at_300_K_per_cm3": 1e+19, "conduction_bottom_at": "zone-boundary point k = (0, 0, 1)", "distance_to_the_next_conduction_band_of_its_spin_eV": 0.82, "hole_mass_mₑ": 2.4, "hole_masses_by_direction_mₑ": {"in the ab plane": 1.6, "along c": "over 50"}, "hole_density_of_states_mass_mₑ": 6.9, "effective_density_of_valence_states_at_300_K_per_cm3": 4.6e+20, "valence_top_at": "zone-boundary point k = (0.5, 0, 0.5)", "distance_to_the_next_valence_band_of_its_spin_eV": 0.16}, "ground_state": {"method": "r²SCAN", "program": "dft", "energy_above_hull_meV_per_atom": 2, "magnetic_order": "antiferromagnetic"}, "notes_on_the_results": {"notes": ["Holes, whose edge lies at the zone-boundary point k = (0.5, 0, 0.5): 1.61 mₑ in the ab plane and 13000 along c, with a harmonic mean of 2.41. Their density-of-states mass, with all bands and valleys, is 6.91 mₑ. At the edge's own wavevector, the next band of its spin lies 0.16 eV lower. Among the states within 0.1 eV of the edge, that vertical distance is no smaller.", "The gap of these bands, 0.53 eV, is well under HSE06's, 1.83, but HSE06 can overstate the gaps of such compounds, so either may be the nearer.", "The real crystal may be a metal, without these band edges.", "The remaining notes are on the crystal's structure and ground state.", "Without a U, the gap in r²SCAN of a compound with moments on an open d shell can be several times too narrow."]}, "run_times": {"this_property": ["r²SCAN single point with band energies, 6 runs (9 atoms, 243 k-points, spin-polarised): from 11 s (bands at 25 k-points) to 21 s (bands at 320 k-points) on 16 vCPUs (AMD EPYC), summing to 1.7 min.", "r²SCAN single point with band energies (9 atoms, 243 k-points, bands at 1 k-point, spin-polarised): 23 s on 4 vCPUs (AMD EPYC).", "BoltzTraP2, band interpolation and Boltzmann transport (9 atoms, 6 bands, 617 irreducible k-points): 31 s on 4 vCPUs (AMD EPYC).", "Together these used 31 vCPU-minutes."]}}